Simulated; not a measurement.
{"formula": "Li4MoO5", "space_group": "P-1", "property": "effective masses", "method": {"name": "r²SCAN without spin–orbit coupling or phonons, as the bare bands' conductivity masses, averaged over each edge's carriers at 300 K", "program": "The DFT code and BoltzTraP2 26.3.1"}, "notes": ["A carrier's mass is the harmonic mean over directions.", "The distance to the next band is the least at one k-point, among the states within 0.1 eV of the edge.", "Coordinates of k are in the reciprocal axes of the conventional cell.", "The remaining notes are on the crystal's structure and ground state.", "A real form can lie above another if it is made at high pressure or temperature. DFT can also misrank two forms, as r²SCAN puts rutile above anatase, and hcp Co above bcc.", "In a wide-gap oxide of Ti, V, Nb, Ta, Mo or W, the gap in r²SCAN is typically 0 to 15% below the measured edge of absorption, by our tests."], "caution": "Some of these results are doubtful; see the notes after them.", "structure": {"cell": {"a": 5.045, "b": 5.111, "c": 7.652, "alpha": 107.93, "beta": 102.26, "gamma": 101.52}, "sites": [["Li", "1a", 0, 0, 0], ["Li", "1f", 0.5, 0, 0.5], ["Li", "2i", 0.0784, 0.1872, 0.703], ["Li", "2i", 0.1878, 0.3844, 0.3886], ["Li", "2i", 0.2809, 0.6046, 0.0986], ["Mo", "2i", 0.3979, 0.7678, 0.7824], ["O", "2i", 0.0755, 0.6069, 0.8447], ["O", "2i", 0.1696, 0.8125, 0.5753], ["O", "2i", 0.2759, 0.0129, 0.2479], ["O", "2i", 0.3688, 0.1782, 0.9595], ["O", "2i", 0.4504, 0.4259, 0.6614]], "relaxed_in": "r²SCAN", "starting_structure": "a measured one from the Crystallography Open Database"}, "values": {"electron_mass_mₑ": 3.6, "electron_masses_by_direction_mₑ": {"at 10° from [111]": 2.4, "at 14° from a": 3.9, "at 18° from b": 6.2}, "electron_density_of_states_mass_mₑ": 6.5, "effective_density_of_conduction_states_at_300_K_per_cm3": 4.2e+20, "conduction_bottom_at": "near k = (0.28, 0.33, −0.37)", "distance_to_the_next_conduction_band_eV": 0.09, "hole_mass_mₑ": 3.9, "hole_masses_by_direction_mₑ": {"at 7° from [101]": 2.6, "at 16° from [110]": 3.2, "at 31° from [011]": 14}, "hole_density_of_states_mass_mₑ": 8.8, "effective_density_of_valence_states_at_300_K_per_cm3": 6.5e+20, "valence_top_at": "zone-boundary point k = (0.5, 0, −0.5)", "distance_to_the_next_valence_band_eV": 0.05}, "ground_state": {"method": "r²SCAN", "program": "dft", "energy_above_hull_meV_per_atom": 11, "magnetic_order": "none"}, "notes_on_the_results": {"notes": ["The remaining notes are on the crystal's structure and ground state.", "The crystal lies 11 meV per atom above another structure of this formula, one from OQMD in space group C2/c."], "on_the_method": {"known_error": "We have no test on bands as narrow as its electrons' and holes', whose masses depend strongly on the functional, and whose real carriers often hop as small polarons."}}, "run_times": {"this_property": ["r²SCAN single point with band energies, 5 runs (20 atoms, 60 k-points): from 6 s (bands at 62 k-points) to 14 s (bands at 320 k-points) on 16 vCPUs (AMD EPYC), summing to 48 s.", "r²SCAN single point with band energies (20 atoms, 60 k-points, bands at 2 k-points): 16 s on 4 vCPUs (AMD EPYC).", "BoltzTraP2, band interpolation and Boltzmann transport (20 atoms, 10 bands, 482 irreducible k-points): 13 s on 4 vCPUs (Intel Xeon).", "Together these used 15 vCPU-minutes."]}}